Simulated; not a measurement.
{"formula": "ZrSe2", "space_group": "P-3m1", "property": "the electronic and static permittivities, Born charges and optical vibrations at Γ", "method": {"name": "the dielectric response, starting from the crystal as relaxed in r²SCAN+D3", "program": "our DFT code", "run_in": "r²SCAN+D3", "as_run": ["Our DFT code calculated the response to a field and the vibrations at Γ by perturbation theory in r²SCAN+D3, for the relaxed crystal. The k-mesh may be coarse for the vibrations. It wasn't refined further, since a small error in their forces would change the static permittivity by under 4%."], "by_quantity": ["birefringence: r²SCAN+D3, of the electrons alone, at long wavelengths; in size", "refractive index: r²SCAN+D3, of the electrons alone, at long wavelengths"], "in_general": "Perturbation theory gives the electronic permittivity and, except in most magnets, the Born charges. Where it can't take the ground state's functional, another stands in. Harmonic vibrations give the ions' part. Against measurements, r²SCAN's electronic permittivity was typically 5% off (HSE06's 2%), at worst 31% high or 66% low, and the top frequency 3%. Across 120 crystals, r²SCAN's static permittivity was typically 4% off below 20, and 21% above. Our DFT code gives the electrons' response and force constants. A repeat uses VASP. Our own scripts take slopes where runs give only forces or Berry phases, impose symmetry and sum rules, find the modes, and apply Gonze and Lee's formulas.", "caveats": ["In our tests r²SCAN's ε∞ was 7% above measurement in GaAs, but 29% in Cu₂O, whose band edge has d states."]}, "caution": "Some of these results are doubtful; see the notes after them.", "structure": {"cell": {"a": 3.785, "c": 6.171}, "sites": [["Zr", "1a", 0, 0, 0], ["Se", "2d", "1/3", "2/3", 0.2539]], "relaxed_in": "r²SCAN+D3", "starting_structure": "a calculated one from the Materials Project"}, "values": {"electronic_permittivity": 10.68, "static_permittivity": 40.1, "refractive_index": 3.269, "birefringence": 1.009, "lowest_optical_vibration_at_Γ_in_cm⁻¹": 114, "highest_vibration_at_Γ_without_the_longitudinal_shift_in_cm⁻¹": 252, "highest_vibration_at_Γ_with_the_longitudinal_shift_in_cm⁻¹": 265}, "notes_on_the_results": {"notes": ["Our DFT code calculated the response to a field and the vibrations at Γ by perturbation theory in r²SCAN+D3, for the relaxed crystal. The k-mesh may be coarse for the vibrations. It wasn't refined further, since a small error in their forces would change the static permittivity by under 4%.", "Electronic permittivity ε∞, with the ions held: 12.75 in the plane of a and b and 6.56 along c, with a mean of 10.68. Well below the gap and above the vibrations, the mean gives a refractive index of 3.269, and the birefringence is 1.009, with the lower index for a field along c. In r²SCAN+D3, whose gaps are usually too narrow, the least direct gap is only 1.34 eV, so the index and the figures that follow from it may be too large. In our tests r²SCAN's ε∞ was 7% above measurement in GaAs, but 29% in Cu₂O, whose band edge has d states.", "Born charges in e, as means over directions: Zr +5.40 (principal values +1.95, +7.13 and +7.13), Se −2.70 (principal values −3.56, −3.56 and −0.97).", "Static permittivity, with the ions free and the cell held: 56.6 in the plane of a and b and 7.22 along c, with a mean of 40.1. Of the 29.4 that the ions add to the mean, 29.2 comes from the vibration at 114 cm⁻¹ (kinetic energy 63% Zr and 37% Se). The polar vibrations' mean frequency, weighted by what each adds and taken over inverse squares, is 114 cm⁻¹.", "Optical vibrations at Γ, without the longitudinal shift, in cm⁻¹: 114* (×2), 149 (×2), 197, 252*. Those marked * are infrared-active. The lowest one's kinetic energy is 63% Zr and 37% Se, and the highest one's 63% Zr and 37% Se. With the field that a long polar wave brings, the highest frequency in any direction is 265 cm⁻¹."], "on_the_method": {"caveats": ["In r²SCAN+D3, whose gaps are usually too narrow, the least direct gap is only 1.34 eV, so the index and the figures that follow from it may be too large."]}}, "run_times": {"this_calculation": ["Our DFT code, r²SCAN+D3 DFPT Γ-point phonons, permittivity and Born charges with their ground state (3 atoms, 320 k-points, 1,152-point k-mesh for the density and further k-points of its own for the field's response): 86 s on 4 vCPUs (Intel Xeon)."]}}